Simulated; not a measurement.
{"formula": "NaCuHf2Se5", "space_group": "Cmcm", "property": "orbital make-up of the electronic states", "method": {"name": "r²SCAN, with Löwdin's projections of the states", "program": "our DFT code", "known_error": "In our tests on 61 crystals, our DFT code and VASP agreed within 0.05 eV on a centre and 1 point on a share nine times in ten, but another choice of orbitals often changes a share by 10 to 60% of itself, and typically moves a centre by 0.1 eV, or by 0.3 for an early metal's d and 0.7 for a metal's p."}, "notes": ["Our DFT code projects the states on free atoms' orbitals, made orthogonal by Löwdin's method, and our own script averages over energy, so counts and shares are approximate.", "A shell's centre is the mean energy of the middle 80% of its filled states, over all its element's atoms, and its marks are the means around their 10% and 90% points. Its count includes its share of the bonds, so a formally empty shell has one too.", "Energies are from the valence-band top, and states are counted down to −12 eV, or −17 for Hf 5d and Se 4p. A shell may have gaps between its marks, so its centre is a mean and needn't be a level. Weight in a distant band can pull a mark far out, and the centre too.", "The shares of the highest filled and the lowest empty state are means over any states that are degenerate with them. Those within 0.3 eV can differ, since a flatter band nearby can outweigh that state.", "The rest of the states lies in shells that aren't named, such as most elements' outer s, or in no orbital, as between the atoms. Most metals' empty p shells aren't projected on, so their neighbours' counts and shares take in part of that weight.", "These states are calculated without spin–orbit coupling, which would split Hf 5d and Se 4p.", "The remaining notes are on the crystal's structure and ground state.", "r²SCAN puts Cu's and Ag's filled d levels too high, so such a compound's gap is typically 0.6 to 1.1 eV too narrow, and can close."], "values": {"filled_shells": {"Cu 3d": {"electrons_per_atom": 9.7, "centre_eV": -2.57, "lower_mark_eV": -3.9, "upper_mark_eV": -1.2}, "Hf 5d": {"electrons_per_atom": 2.7, "centre_eV": null, "lower_mark_eV": null, "upper_mark_eV": -1.5}, "Se 4p": {"electrons_per_atom": 4.7, "centre_eV": -3.02, "lower_mark_eV": -4.9, "upper_mark_eV": -1.1}}, "shares_within_0.3_eV_of_the_valence_band_top_percent": {"Se 4p": 71, "Cu 3d": 22, "Hf 5d": 6, "the rest": 2}, "shares_within_0.3_eV_of_the_conduction_band_bottom_percent": {"Hf 5d": 75, "Se 4p": 15, "Cu 3d": 1, "the rest": 9}, "shares_of_the_highest_filled_state_percent": {"Se 4p": 78, "Cu 3d": 19, "Hf 5d": 2, "the rest": 1}, "shares_of_the_lowest_empty_state_percent": {"Hf 5d": 74, "Se 4p": 13, "Cu 3d": 2, "the rest": 11}}, "structure": {"cell": {"a": 3.795, "b": 13.787, "c": 16.299}, "sites": [["Na", "4c", 0, 0.0292, 0.25], ["Cu", "4c", 0, 0.3159, 0.25], ["Hf", "8f", 0, 0.2127, 0.599], ["Se", "4c", 0, 0.7038, 0.25], ["Se", "8f", 0, 0.1576, 0.0586], ["Se", "8f", 0, 0.4181, 0.1307]], "relaxed_in": "r²SCAN", "starting_structure": "a measured one from the Crystallography Open Database"}, "ground_state": {"method": "r²SCAN", "program": "our DFT code", "energy_above_hull_meV_per_atom": 0, "magnetic_order": "none"}, "notes_on_the_results": {"notes": ["Part of Hf 5d lies far down, among the s bands, which pull its lower mark down to −10.8 eV, and can pull its centre too, which comes out at −3.81 eV, so neither is given as a value."]}, "run_times": {"this_property": ["Our DFT code, r²SCAN single point with density of states (18 atoms, 192 k-points, 900-point k-mesh for the density of states): 91 s on 16 vCPUs (AMD EPYC)."]}}